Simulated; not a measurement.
{"formula": "Au2RuF8", "space_group": "P-1", "property": "magnetic moments under pressure", "method": {"name": "r²SCAN+rVV10, from cells of slightly less and more volume with the shape and atoms relaxed, at 0 K", "program": "dft", "known_error": "In our tests of r²SCAN on three strongly magnetic metals, the net moment's fall with pressure was within 12% of the measured one in two of them, but three times too small in YFe₂, and in 29 crystals whose d ln m/d ln V was 1 or more, another meta-GGA found no magnetic order in half, and typically differed by a factor of two in the rest."}, "notes": ["Its molecules, chains or layers are only weakly bound to one another, so the modulus, and any slope per GPa, is rough.", "The values leave out spin–orbit coupling.", "The remaining notes are on the crystal's structure and ground state.", "Without a U, r²SCAN+rVV10 can turn an insulating oxide or halide with moments into a metal.", "The magnetic orders were compared without spin–orbit coupling, which is strong on Ru, and can change which is lowest.", "r²SCAN+rVV10 can give a metal moments that are too large, or that the real one lacks, and can choose the wrong order."], "caution": "The crystal's structure or ground state is in some doubt; see the notes after the results.", "values": {"log_moment_slope_with_log_volume": 0.96, "hydrostatic_bulk_modulus_GPa": 27.1}, "structure": {"cell": {"a": 5.43, "b": 6.144, "c": 5.459, "alpha": 98.36, "beta": 67.56, "gamma": 110.95}, "sites": [["Au", "2i", 0.2384, 0.5901, 0.5324], ["Ru", "1a", 0, 0, 0], ["F", "2i", 0.171, 0.9025, 0.6408], ["F", "2i", 0.2913, 0.2862, 0.941], ["F", "2i", 0.2026, 0.8658, 0.1029], ["F", "2i", 0.3446, 0.3051, 0.4172]], "relaxed_in": "r²SCAN+rVV10", "starting_structure": "a calculated one from the Alexandria database"}, "ground_state": {"method": "r²SCAN+rVV10", "program": "dft", "energy_above_hull_meV_per_atom": 47, "magnetic_order": "antiferromagnetic"}, "notes_on_the_results": {"notes": ["With 2% less and more volume (steps of 0.02 in ln V), and the shape and atoms relaxed, in the same magnetic order, the pressure changes by +0.58 and −0.50 GPa, which is a bulk modulus of 27.1 GPa. Each 1% of volume changes a by 0.22%, b by 0.21% and c by 0.45%, and the angles too.", "The integral of the spin density's size, which is 0.31 μB per atom, changes by −2.00% when squeezed and by +1.83% when stretched, so d ln m/d ln V is 0.96.", "The remaining notes are on the crystal's structure and ground state.", "The crystal's relaxation moved far from the starting structure.", "Spin–orbit coupling takes the ground state's density of states at the Fermi level from 0.12 to 0.16 per eV per atom."]}, "run_times": {"this_property": ["r²SCAN+rVV10 relaxation in a fixed cell, 11 runs (22 atoms, 280 k-points, spin-polarised): from 59 s (2 steps) to 2.1 min (7 steps) on 16 vCPUs (AMD EPYC), summing to 17 min."]}}